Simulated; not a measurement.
{"material": "amorphous SiO₂/largely crystalline HfO₂ with an oxide layer of 75% Pm and 25% W", "family": "dipole layers between amorphous silica and largely crystalline hafnia", "design": {"dopant": "W", "codopant": "Pm", "share": 75}, "added_cations_1e14_per_cm2": {"Pm": 5.44, "W": 1.81}, "method": "Learned potentials made this structure. NEP89 quenched the two films, and PET-MAD relaxed them, and then, with every mass set to 25 u, melted the middle of the stack at 5000 K, held it at 3200 K for 4.5 ps, cooled it to 1400 K in 9 ps and then to 100 K, and relaxed it. r²SCAN in our DFT code at 500 eV (PAW, Γ point, dipole correction) then relaxed it for up to 12 steps, towards 0.12 eV/Å. Atoms tagged 0 stayed where the potentials put them, and those tagged 2 moved as one body. The undoped stacks' and crystalline oxides' values were calculated beforehand in our DFT code, with the same PAW files. A threshold shift is the vacuum step of a blank, which is the same stack with a layer of HfO₂, less this stack's. The learned potential is poor for open 4f shells, so it melted La in place of Pm, and only the DFT relaxation tells the two apart. There Pm is trivalent, with its 4f electrons held in the core, so their levels are left out of the gap.", "check_against_measurements": "This method missed its check: for six elements, differences between mean shifts were 0.32 V off, where 0.25 was allowed and predicting no change gives 0.44. That supports a large change's direction, and not its size. The other quantities are unchecked. No measured shift was compared for Pm. No measured shift was compared for W.", "limits": "There is no silicon channel, gate metal or fixed charge, and the layer was put at the interface by hand. The potentials have no explicit long-range electrostatics. PET-MAD's energies favour large dipoles more than r²SCAN's do, so it probably exaggerates differences between layers. The slab's free faces can set its gap. The melt's height is fixed by an assumed volume for each oxide, which the added thickness mostly repeats.", "note": "This is one small glass. Its step scatters from glass to glass by 0.6 to 1.2 V, depending on the layer, so only the mean of many is a prediction. A state's shares are as our DFT code divides it among the atoms, and another division would give other shares.", "caution": "Some of these results are doubtful; see the notes after them.", "zero_of_the_shifts": "The blank only adds HfO₂ to HfO₂, which should shift nothing, yet its vacuum step lies 0.26 ± 0.05 V from that of the stack with no layer, for an unknown cause. So the zero of these shifts is unsure by about that much, and those from the blank were mostly more negative than the measured ones.", "threshold_shift_of_all_cells_V": {"mean": -0.418, "standard_error": 0.075, "cells": 128, "mean_from_the_stack_with_no_layer": -0.153}, "r2SCAN": {"vacuum_step_hafnia_less_silica_eV": -1.145, "slab_gap_eV": 2.665, "highest_filled_state_shares": {"O": 0.95, "Si": 0.0, "Hf": 0.05, "W": 0.0, "Pm": 0.0}, "lowest_empty_state_shares": {"O": 0.39, "Si": 0.01, "Hf": 0.03, "W": 0.55, "Pm": 0.02}, "threshold_shift_V": -0.238, "largest_force_left_eV_per_angstrom": 0.256, "dopants": {"Pm": {"effective_coordination_number": 5.89, "oxygen_bond_angstrom": 2.399, "share_of_its_oxygens_on_Si": 0.47, "share_of_its_oxygens_on_Hf": 0.5}, "W": {"effective_coordination_number": 4.33, "oxygen_bond_angstrom": 1.83, "share_of_its_oxygens_on_Si": 0.3, "share_of_its_oxygens_on_Hf": 0.4}}, "Si_O_Si_bridges": 42, "oxygens_on_one_Si": 12, "O_O_bonds": 0}, "structure_from_the_learned_potentials": {"cell_angstrom": [10.5, 10.5, 30.0], "elements": "O O O O O O O O Si O Si O O O Si O Si O O Si O Si O O Si Si Si O O O Si O O O Si O Si O O O Si O O O O O O O O Si Si Si Si O Si O O O O Si O O Si O Si O Si O O O Si Si Hf O O Hf Hf O O O O Hf O O O O O Hf O Hf O O O O Hf O O Hf O Hf O Hf O O O O O O Hf O O O O Hf Hf Hf O Hf O O Hf O O O Hf O Hf O O O Hf Hf O O Hf O Hf O O O Hf O Hf O O W O O O O O O Pm O O W O O Pm O O Pm Pm O Pm Pm O", "tags": "00101010110110110010100000011110010101010110100010100010111100111010101121212222121221211112112121121212221122221211212211212212212211211112121111111111111111111111111", "positions_angstrom": [[5.346, 7.885, 5.667], [6.791, 5.822, 6.068], [6.303, 0.291, 10.324], [0.037, 2.566, 6.883], [8.133, 4.154, 17.248], [3.437, 4.273, 8.302], [7.741, 3.814, 12.587], [1.665, 0.792, 5.914], [5.503, 5.711, 14.018], [8.12, 2.012, 10.506], [1.586, 2.216, 6.677], [7.354, 4.949, 10.22], [1.265, 9.422, 10.58], [2.336, 8.826, 7.413], [7.827, 0.583, 9.707], [1.989, 3.162, 10.433], [7.77, 0.373, 6.515], [4.191, 5.452, 6.043], [7.79, 1.255, 13.071], [1.474, 7.513, 7.889], [5.839, 2.436, 11.734], [8.383, 5.905, 6.337], [7.542, 0.557, 8.111], [5.347, 9.317, 7.863], [9.937, 8.491, 6.127], [5.214, 8.133, 8.978], [2.143, 9.734, 6.052], [10.445, 3.698, 12.021], [6.304, 5.987, 12.574], [3.864, 8.665, 9.787], [10.448, 10.158, 11.166], [5.153, 6.782, 8.062], [8.458, 3.424, 8.202], [1.991, 2.558, 13.108], [2.932, 2.97, 9.117], [4.264, 0.477, 11.899], [5.375, 6.476, 6.465], [10.037, 9.447, 12.569], [8.534, 5.994, 7.962], [3.02, 7.888, 11.979], [9.028, 3.075, 6.704], [9.677, 7.632, 14.598], [9.945, 4.991, 9.841], [8.937, 9.77, 6.216], [1.053, 6.05, 11.884], [9.098, 7.178, 5.59], [3.725, 9.862, 5.611], [1.899, 6.135, 7.11], [9.103, 10.171, 10.172], [8.52, 4.809, 9.072], [7.527, 5.251, 11.813], [2.922, 4.879, 6.871], [5.168, 9.394, 6.234], [10.449, 7.977, 7.581], [8.999, 8.754, 13.649], [0.84, 8.941, 5.348], [6.301, 7.976, 10.12], [0.408, 1.2, 11.37], [5.091, 7.844, 16.945], [1.118, 2.606, 11.731], [6.382, 10.398, 5.802], [2.355, 1.893, 8.063], [2.442, 8.276, 10.521], [4.274, 2.156, 9.682], [7.461, 2.372, 11.939], [8.192, 1.866, 6.007], [5.059, 1.294, 10.786], [2.261, 3.598, 6.079], [1.781, 7.221, 9.449], [8.988, 4.465, 5.852], [10.314, 5.215, 11.408], [8.697, 1.087, 14.413], [3.919, 2.39, 24.227], [6.853, 3.766, 20.88], [2.63, 4.143, 24.597], [1.975, 4.208, 17.065], [1.253, 4.142, 23.127], [0.131, 9.392, 22.831], [7.911, 5.885, 22.637], [7.906, 9.387, 22.636], [0.119, 3.163, 16.495], [3.916, 9.39, 24.228], [6.301, 5.683, 18.331], [5.384, 5.891, 22.829], [5.07, 7.64, 24.648], [6.159, 2.49, 18.319], [2.657, 9.39, 22.645], [9.117, 2.368, 17.472], [0.912, 0.454, 16.436], [2.555, 0.584, 18.011], [5.234, 9.82, 14.644], [7.875, 7.639, 24.589], [6.585, 0.741, 20.96], [1.299, 7.5, 20.946], [1.253, 7.643, 23.129], [4.797, 7.2, 14.284], [2.625, 0.64, 24.599], [7.467, 9.474, 20.292], [3.955, 4.487, 17.02], [3.921, 5.89, 24.225], [1.304, 0.762, 21.004], [6.504, 4.142, 23.122], [7.905, 7.879, 18.587], [10.316, 7.643, 24.652], [5.072, 4.141, 24.65], [2.627, 7.643, 24.6], [3.782, 1.126, 19.549], [3.946, 6.932, 19.787], [9.164, 9.39, 24.22], [2.661, 5.894, 22.644], [0.134, 2.393, 22.831], [5.38, 9.393, 22.832], [2.556, 8.187, 15.351], [9.166, 2.392, 24.221], [8.337, 5.9, 18.476], [5.842, 4.067, 16.88], [5.067, 0.642, 24.652], [8.849, 3.546, 20.942], [7.874, 0.643, 24.585], [10.314, 0.641, 24.649], [2.422, 5.884, 20.379], [6.47, 5.227, 15.216], [7.877, 4.144, 24.598], [6.002, 9.56, 18.874], [6.497, 0.642, 23.12], [7.908, 2.399, 22.637], [5.635, 7.497, 19.008], [0.136, 5.893, 22.836], [10.318, 4.14, 24.651], [1.819, 2.427, 18.452], [1.251, 0.642, 23.127], [9.166, 5.889, 24.223], [3.851, 10.19, 16.781], [9.225, 2.404, 19.484], [6.5, 7.642, 23.119], [6.539, 7.815, 20.878], [5.525, 2.364, 20.178], [2.615, 2.479, 15.72], [9.467, 9.448, 20.025], [2.659, 2.388, 22.645], [2.345, 2.51, 20.459], [5.381, 2.393, 22.832], [0.803, 9.392, 20.503], [1.257, 4.111, 21.028], [8.126, 1.928, 15.64], [1.372, 1.411, 14.947], [1.716, 5.374, 18.626], [10.209, 1.597, 14.092], [9.635, 6.507, 17.102], [3.961, 3.667, 20.422], [2.42, 0.261, 14.208], [4.284, 4.698, 13.709], [9.741, 8.893, 17.156], [1.32, 5.282, 15.482], [8.56, 0.352, 17.654], [4.228, 8.679, 15.634], [7.57, 8.514, 13.017], [8.776, 10.004, 14.823], [9.505, 5.273, 15.242], [1.467, 9.569, 18.648], [9.195, 5.233, 20.071], [2.378, 6.352, 13.653], [5.503, 8.746, 12.099], [5.49, 2.406, 15.737], [4.313, 2.202, 13.795], [6.306, 0.495, 16.927], [8.974, 5.926, 12.101]]}, "structure_after_r2SCAN": {"cell_angstrom": [10.5, 10.5, 30.0], "elements": "O O O O O O O O Si O Si O O O Si O Si O O Si O Si O O Si Si Si O O O Si O O O Si O Si O O O Si O O O O O O O O Si Si Si Si O Si O O O O Si O O Si O Si O Si O O O Si Si Hf O O Hf Hf O O O O Hf O O O O O Hf O Hf O O O O Hf O O Hf O Hf O Hf O O O O O O Hf O O O O Hf Hf Hf O Hf O O Hf O O O Hf O Hf O O O Hf Hf O O Hf O Hf O O O Hf O Hf O O W O O O O O O Pm O O W O O Pm O O Pm Pm O Pm Pm O", "tags": "00101010110110110010100000011110010101010110100010100010111100111010101121212222121221211112112121121212221122221211212211212212212211211112121111111111111111111111111", "positions_angstrom": [[5.346, 7.885, 5.667], [6.791, 5.822, 6.068], [6.245, 0.297, 10.324], [0.037, 2.566, 6.883], [8.212, 4.185, 16.894], [3.437, 4.273, 8.302], [7.681, 3.8, 12.559], [1.665, 0.792, 5.914], [5.463, 5.739, 13.798], [8.038, 2.026, 10.485], [1.586, 2.216, 6.677], [7.343, 4.921, 10.182], [1.22, 9.419, 10.504], [2.336, 8.826, 7.413], [7.775, 0.585, 9.703], [2.005, 3.17, 10.442], [7.77, 0.373, 6.515], [4.191, 5.452, 6.043], [7.539, 1.187, 12.968], [1.474, 7.513, 7.889], [5.714, 2.499, 11.685], [8.383, 5.905, 6.337], [7.542, 0.557, 8.111], [5.347, 9.317, 7.863], [9.937, 8.491, 6.127], [5.214, 8.133, 8.978], [2.143, 9.734, 6.052], [10.375, 3.679, 11.938], [6.243, 5.989, 12.372], [3.858, 8.696, 9.766], [10.407, 10.155, 11.092], [5.153, 6.782, 8.062], [8.458, 3.424, 8.202], [1.86, 2.564, 13.098], [2.932, 2.97, 9.117], [4.183, 0.515, 11.888], [5.375, 6.476, 6.465], [9.944, 9.451, 12.473], [8.534, 5.994, 7.962], [2.999, 7.949, 11.939], [9.028, 3.075, 6.704], [9.528, 7.627, 14.44], [9.946, 5.029, 9.818], [8.937, 9.77, 6.216], [1.038, 6.026, 11.877], [9.098, 7.178, 5.59], [3.725, 9.862, 5.611], [1.899, 6.135, 7.11], [9.067, 10.188, 10.115], [8.52, 4.809, 9.072], [7.51, 5.233, 11.761], [2.922, 4.879, 6.871], [5.168, 9.394, 6.234], [10.449, 7.977, 7.581], [8.86, 8.736, 13.491], [0.84, 8.941, 5.348], [6.29, 7.999, 10.12], [0.4, 1.194, 11.267], [5.026, 7.775, 16.621], [1.051, 2.604, 11.664], [6.382, 10.398, 5.802], [2.355, 1.893, 8.063], [2.426, 8.308, 10.482], [4.265, 2.145, 9.627], [7.331, 2.383, 11.894], [8.192, 1.866, 6.007], [4.997, 1.295, 10.764], [2.261, 3.598, 6.079], [1.794, 7.212, 9.441], [8.988, 4.465, 5.852], [10.302, 5.215, 11.387], [8.518, 1.025, 14.241], [3.934, 2.466, 23.769], [6.88, 3.865, 20.464], [2.645, 4.219, 24.139], [1.938, 4.21, 16.718], [1.268, 4.218, 22.67], [0.146, 9.468, 22.373], [7.926, 5.961, 22.179], [7.921, 9.463, 22.178], [0.07, 3.173, 16.001], [3.931, 9.466, 23.77], [6.277, 5.691, 17.99], [5.399, 5.967, 22.372], [5.085, 7.716, 24.191], [6.176, 2.568, 17.968], [2.672, 9.466, 22.187], [9.133, 2.358, 17.162], [0.405, 0.577, 16.227], [2.469, 0.774, 17.523], [5.192, 9.823, 14.374], [7.89, 7.715, 24.131], [6.563, 0.838, 20.492], [1.335, 7.562, 20.503], [1.268, 7.719, 22.671], [4.746, 7.212, 14.009], [2.64, 0.716, 24.141], [7.498, 9.643, 19.675], [3.907, 4.462, 16.607], [3.936, 5.966, 23.767], [1.309, 0.82, 20.561], [6.52, 4.218, 22.664], [7.822, 7.947, 18.072], [10.331, 7.719, 24.195], [5.087, 4.217, 24.192], [2.642, 7.719, 24.143], [3.727, 1.303, 19.004], [3.947, 6.98, 19.442], [9.179, 9.466, 23.762], [2.676, 5.97, 22.186], [0.149, 2.468, 22.373], [5.395, 9.468, 22.374], [2.515, 8.138, 15.078], [9.181, 2.467, 23.763], [8.316, 5.954, 18.094], [5.819, 4.117, 16.568], [5.082, 0.717, 24.194], [8.922, 3.674, 20.574], [7.889, 0.719, 24.127], [10.329, 0.717, 24.191], [2.428, 5.924, 19.968], [6.472, 5.286, 14.966], [7.892, 4.219, 24.14], [5.871, 9.597, 18.448], [6.512, 0.718, 22.662], [7.923, 2.475, 22.179], [5.618, 7.545, 18.654], [0.152, 5.969, 22.378], [10.334, 4.216, 24.193], [1.595, 2.54, 18.121], [1.266, 0.718, 22.669], [9.181, 5.965, 23.765], [3.822, 10.184, 16.499], [9.267, 2.501, 19.15], [6.515, 7.718, 22.661], [6.608, 7.957, 20.412], [5.526, 2.509, 19.818], [2.571, 2.13, 15.686], [9.532, 9.347, 19.512], [2.674, 2.464, 22.188], [2.314, 2.577, 20.035], [5.396, 2.468, 22.374], [0.86, 9.438, 20.015], [1.196, 4.165, 20.591], [7.998, 1.82, 15.518], [1.094, 1.416, 14.734], [1.729, 5.426, 18.208], [9.963, 1.604, 13.806], [9.7, 6.566, 16.841], [3.917, 3.784, 20.021], [1.897, 0.088, 14.008], [4.243, 4.694, 13.527], [9.601, 8.933, 16.887], [1.299, 5.278, 15.139], [8.273, 0.337, 17.644], [4.166, 8.703, 15.385], [7.452, 8.515, 12.831], [8.622, 9.96, 14.693], [9.544, 5.347, 15.006], [1.474, 9.673, 18.166], [9.19, 5.353, 19.691], [2.459, 6.357, 13.516], [5.382, 8.787, 12.019], [5.442, 2.454, 15.412], [4.167, 2.296, 13.651], [6.182, 0.596, 16.673], [8.954, 5.887, 12.105]]}, "notes_on_the_results": {"known_limit": "Where our DFT code holds a lanthanide's 4f shell in the core, it uses pslibrary's PAW files with an added f projector. That projector was set by agreement with VASP, so a repeat in VASP isn't wholly independent. "}, "run_times": ["melt and quench of 2 cells with the learned potential PET-MAD, 64 runs (167 atoms): 3,200 to 5,192 s each on 4 vCPUs (AMD EPYC, Intel Xeon).", "r²SCAN relaxation in our DFT code, 128 runs (167 atoms): 168 to 844 s each on 16 vCPUs (AMD EPYC, Intel Xeon).", "HSE06 single point in our DFT code, 4 runs (167 atoms): 476 to 1,114 s each on 16 vCPUs (AMD EPYC, Intel Xeon)."]}